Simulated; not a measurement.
{"formula": "Nb3S4", "space_group": "P6_3/m", "property": "core-level binding energy in X-ray photoemission", "of": {"line": "Nb 3d5/2"}, "method": {"name": "HSE06 without the valence electrons' spin–orbit coupling, with a core electron lifted to the Fermi level on one atom in a supercell of 42 atoms, and the valence electrons relaxed (ΔSCF)", "program": "dft", "known_error": "In our tests without moments, this calculation in HSE06 put 15 measured lines of elements past Ti too low by 0.4 to 2.8 eV, so only differences between one element's crystals should be set against measurements."}, "notes": ["The energies are the calculation's own, with no measured line to set their scale. In the supercell, the DFT code's search for a lower state of the electrons was off. Satellites, vibrations and surfaces are left out."], "structure": {"cell": {"a": 9.647, "c": 3.385}, "sites": [["Nb", "6h", 0.4851, 0.1117, 0.25], ["S", "2c", "1/3", "2/3", 0.25], ["S", "6h", 0.3461, 0.2881, 0.25]], "relaxed_in": "r²SCAN", "starting_structure": "a calculated one from the Materials Project"}, "values": {"binding_energy_from_the_fermi_level_eV": 202.11, "counted_from": "the Fermi level"}, "ground_state": {"method": "r²SCAN", "program": "dft", "energy_above_hull_meV_per_atom": 0, "magnetic_order": "none"}, "notes_on_the_results": {"notes": ["The same calculation in plain r²SCAN gives 203.62 eV. Part of that difference is the core's own, and alike in all of the element's crystals."]}, "run_times": {"this_property": ["HSE06 single point (14 atoms, 144 k-points): 1.9 min on 16 vCPUs (AMD EPYC).", "HSE06 ΔSCF core-level binding energy from a ground state and a spin-polarised core-hole run (42 atoms, 48 k-points): 54 min on 32 vCPUs (Intel Xeon).", "r²SCAN single point (14 atoms, 144 k-points): 10 s on 4 vCPUs (AMD EPYC).", "r²SCAN ΔSCF core-level binding energy from a ground state and a spin-polarised core-hole run (42 atoms, 48 k-points): 3.3 min on 16 vCPUs (AMD EPYC).", "Together these used 30 vCPU-hours."]}}